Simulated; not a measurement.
{"formula": "Mg5TeSe4", "space_group": "I-4m2", "property": "vacancy", "of": {"defect": "Te vacancy", "charge": 0}, "method": {"name": "r²SCAN+rVV10 supercell, relaxed in a fixed cell", "program": "dft", "known_error": "In 25 pure metals the vacancy's energy was 0.3 eV from the measured one on average and up to 1.1 eV off, and five vacancies other than O's in compounds with a gap were 0.2 to 1.1 eV too low; no alloy or metallic compound was checked, and of magnetic compounds only two oxides, whose O vacancies were 0.3 and 0.9 eV too high."}, "notes": ["It is in a supercell of 90 atoms that repeats every 12.8 Å.", "In the compound the chemical potential of Te is at most its element's, and wherever it is lower, the vacancy costs less by as much.", "Only the neutral defect was calculated, though in a crystal with a gap a charged one may cost less.", "The values leave out spin–orbit coupling.", "The remaining notes are on the crystal's structure and ground state.", "The gap in r²SCAN+rVV10 is typically 20 to 30% too narrow, by our tests."], "structure": {"cell": {"a": 4.274, "c": 29.988}, "sites": [["Mg", "2a", 0, 0, 0], ["Mg", "4e", 0, 0, 0.1925], ["Mg", "4e", 0, 0, 0.4041], ["Te", "2c", 0, 0.5, 0.25], ["Se", "4f", 0, 0.5, 0.048], ["Se", "4f", 0, 0.5, 0.6441]], "relaxed_in": "r²SCAN+rVV10", "starting_structure": "a calculated one, made by putting other elements into a structure from the Materials Project or the Crystallography Open Database and relaxing it with the learned potential PET-OMat"}, "values": {"formation_energy_with_its_atom_put_in_its_element_eV": 3.59, "the_same_with_no_atom_moved_eV": 4.34, "element_as": "trigonal Te (space group P3_121)", "change_of_net_moment_muB": 0.0}, "ground_state": {"method": "r²SCAN+rVV10", "program": "dft", "energy_above_hull_meV_per_atom": 30, "magnetic_order": "none"}, "notes_on_the_results": {"notes": ["Relaxing moves the nearest atoms: 4 Mg by 0.43 Å inwards. The distances that shorten by 0.4 Å or more, to under 3.6 Å, are 2 Mg–Mg from 4.27 to 3.57 Å.", "The crystal's gap in r²SCAN+rVV10 is 2.49 eV, and the vacancy leaves 2.0 electrons in it, about 0.4 eV above the valence band.", "A learned potential (PET-OMat) gave DFT its first guess, and found no other low minimum by pushing the atoms around this vacancy. From the undistorted crystal, DFT reached the same energy."]}, "run_times": {"this_property": ["The learned potential PET-OMat, relaxations of a supercell with a vacancy (89 atoms, 1 defect position): 55 s on 16 vCPUs (AMD EPYC).", "r²SCAN+rVV10 relaxation in a fixed cell, 3 runs (4 k-points): from 33 s (90 atoms, 4 steps) to 37 s (89 atoms, 5 steps) on 16 vCPUs (AMD EPYC), summing to 1.7 min.", "r²SCAN+rVV10 single point, 6 runs (89 atoms): from 27 s (4 k-points) to 59 s (4 k-points, spin-polarised) on 16 vCPUs (AMD EPYC), summing to 4.4 min.", "r²SCAN+rVV10 single point, 2 runs (10 atoms): 10 s (36 k-points) and 13 s (81 k-points) on 4 vCPUs (AMD EPYC).", "Together these used 1.9 vCPU-hours.", "Its runs, timed or not, include those on the perfect crystal, but not any shared ones behind its element's energy."]}}